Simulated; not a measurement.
{"formula": "Ca4SmO(BO3)3", "space_group": "Cm", "property": "band gap under pressure", "method": {"name": "r²SCAN, from cells of slightly less and more volume with the shape and atoms relaxed, at 0 K", "program": "our DFT code", "known_error": "In our tests of r²SCAN on nine mostly stiff crystals without moments, the gap's dE/d ln V was on average 1.0 eV from the measured one and its dE/dP 7 meV per GPa, though a soft crystal's error per GPa can be many times that; none of those tests used our PAW files with 4f in the core."}, "notes": ["With 4f held in the core, the band edges are those of the other electrons, and the real crystal may have a 4f level between them.", "The remaining notes are on the crystal's structure and ground state.", "Sm is calculated as trivalent, with its 4f electrons held in the core, so their moment and levels are left out. Its PAW file is pslibrary's, regenerated with an added f projector that was set by agreement with VASP.", "Sm's empty 4f level may really lie below the conduction band, and narrow the gap.", "The gap in r²SCAN is usually too narrow, unless a real 4f level lies inside it."], "values": {"gap_slope_with_pressure_meV_per_GPa": 55.0, "gap_slope_with_log_volume_eV": -5.89, "least_direct_gap_slope_with_log_volume_eV": -5.89, "hydrostatic_bulk_modulus_GPa": 107}, "structure": {"cell": {"a": 8.093, "b": 15.981, "c": 3.574, "beta": 101.35}, "sites": [["Ca", "4b", 0, 0.1129, 0], ["Ca", "4b", 0.1242, 0.3176, 0.331], ["Sm", "2a", 0.3578, 0, 0.6705], ["B", "2a", 0.7355, 0, 0.3736], ["B", "4b", 0.3106, 0.1944, 0.7558], ["O", "2a", 0.1822, 0, 0.0901], ["O", "2a", 0.5618, 0, 0.2762], ["O", "4b", 0.1543, 0.1708, 0.5578], ["O", "4b", 0.3215, 0.4252, 0.4222], ["O", "4b", 0.3273, 0.269, 0.9502], ["O", "4b", 0.4496, 0.1437, 0.7547]], "relaxed_in": "r²SCAN", "starting_structure": "a measured one from the Crystallography Open Database"}, "ground_state": {"method": "r²SCAN", "program": "our DFT code", "energy_above_hull_meV_per_atom": 0, "band_gap_eV": 5.06, "magnetic_order_without_4f_moments": "none"}, "notes_on_the_results": {"notes": ["With 2% less and more volume (steps of 0.02 in ln V), and the shape and atoms relaxed, the pressure changes by +2.24 and −2.05 GPa, which is a bulk modulus of 107 GPa. Each 1% of volume changes a by 0.32%, b by 0.34% and c by 0.35%, and the angles too.", "The r²SCAN gap changes by +118 meV when squeezed and by −118 meV when stretched, so dE/d ln V is −5.89 eV and dE/dP is 55.0 meV per GPa.", "The gap stays direct, so the least direct gap has nearly the same slope."]}, "run_times": {"this_property": ["Our DFT code, r²SCAN relaxation in a fixed cell, 7 runs (18 atoms, 192 k-points): from 25 s (3 steps) to 87 s (5 steps) on 16 vCPUs, summing to 4.9 min.", "Our DFT code, r²SCAN single point with band energies, 3 runs (18 atoms, 48 k-points): from 13 s (bands at 51 k-points) to 17 s (bands at 64 k-points) on 16 vCPUs (AMD EPYC), summing to 43 s.", "Together these used 90 vCPU-minutes."]}}